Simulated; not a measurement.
{"material": "amorphous SiO₂/largely crystalline HfO₂ with an oxide layer of Mo, at 3.6×10¹⁴ cations/cm²", "family": "thinner and thicker dipole layers between amorphous silica and largely crystalline hafnia", "design": {"dopant": "Mo", "codopant": null, "share": 50, "cations": 4}, "added_cations_1e14_per_cm2": {"Mo": 3.63}, "method": "Learned potentials made this structure. NEP89 quenched the two films, and PET-MAD relaxed them, and then, with every mass set to 25 u, melted the middle of the stack at 5000 K, held it at 3200 K for 4.5 ps, cooled it to 1400 K in 9 ps and then to 100 K, and relaxed it. r²SCAN at 500 eV (PAW, Γ point, dipole correction) then relaxed it for up to 12 steps, towards 0.12 eV/Å. Atoms tagged 0 stayed where the potentials put them, and those tagged 2 moved as one body. The undoped stacks' and crystalline oxides' values were calculated beforehand in the DFT code, with the same PAW files. A threshold shift is the vacuum step of a blank, which is the same stack with a layer of HfO₂, less this stack's. The blank's layer has as many cations as this one. What HSE06 adds to the blank is taken from a blank with eight. No cell was tested for whether bonds still join the silica to the hafnia.", "check_against_measurements": "At this dose the method failed its check. With La, Al and Y, mean shifts from the blank were 0.165 V off, where predicting no shift gives 0.166, though the three came out in the measured order. From the stack with no layer, which wasn't the check's zero, they were 0.05 V off. The measured values were interpolated or scaled from other doses, and the other elements and quantities are unchecked at this one. No measured shift was compared for Mo.", "limits": "There is no silicon channel, gate metal or fixed charge, and the layer was put at the interface by hand. The potentials have no explicit long-range electrostatics. PET-MAD's energies favour large dipoles more than r²SCAN's do, so it probably exaggerates differences between layers. The slab's free faces can set its gap. The melt's height is fixed by an assumed volume for each oxide, which the added thickness mostly repeats.", "note": "This is one small glass. Its step scatters from glass to glass by 0.6 to 1.2 V, depending on the layer, so only the mean of many is a prediction. A state's shares are as the DFT code divides it among the atoms, and another division would give other shares.", "zero_of_the_shifts": "The blank only adds HfO₂ to HfO₂, which should shift nothing, yet its vacuum step lies 0.21 ± 0.05 V from that of the stack with no layer, for an unknown cause. So the zero of these shifts is unsure by about that much, and those from the blank were mostly more negative than the measured ones. This layer's mean shift is negative from the blank and positive from the stack with no layer, so the calculation doesn't show which way it moves a threshold.", "r2SCAN": {"vacuum_step_hafnia_less_silica_eV": -1.546, "slab_gap_eV": 2.157, "highest_filled_state_shares": {"O": 0.94, "Si": 0.0, "Hf": 0.06, "Mo": 0.0}, "lowest_empty_state_shares": {"O": 0.35, "Si": 0.0, "Hf": 0.02, "Mo": 0.63}, "threshold_shift_V": 0.887, "largest_force_left_eV_per_angstrom": 0.1, "dopants": {"Mo": {"effective_coordination_number": 3.9, "oxygen_bond_angstrom": 1.786, "share_of_its_oxygens_on_Si": 0.12, "share_of_its_oxygens_on_Hf": 0.59}}, "Si_O_Si_bridges": 46, "oxygens_on_one_Si": 4, "O_O_bonds": 0}, "structure_from_the_learned_potentials": {"cell_angstrom": [10.5, 10.5, 29.0], "elements": "O O Si O O Si O O O O Si Si O Si O O Si Si Si O Si O O O Si Si O O O O Si Si O O O O Si O O O O O Si O Si Si O Si O O O O Si O O O O O O O O Si O Si Si Si O O Si O O O O O Hf O O O O O O Hf Hf Hf Hf O Hf Hf O O O O O O O Hf O Hf O O O O O O Hf O Hf Hf O O Hf O Hf O O O O O Hf Hf Hf O O Hf O O O Hf O O O Hf Hf O O Hf O O O O Hf Hf O O O O O O O O Mo O O O O Mo Mo O Mo O", "tags": "1001110011011110011100101001010001101000000101000011000101100111111101012112212121111221111122222121122112221122212211111111222211122122121122221111111111111111", "positions_angstrom": [[8.897, 4.751, 12.182], [4.109, 6.675, 7.544], [1.584, 4.051, 8.067], [9.162, 10.101, 12.291], [6.809, 5.994, 11.504], [1.492, 4.085, 11.226], [2.352, 7.379, 5.79], [8.678, 5.124, 7.684], [3.595, 2.219, 9.991], [8.701, 3.596, 9.764], [1.629, 8.667, 6.511], [8.147, 6.199, 12.401], [1.0, 8.078, 18.47], [1.545, 9.015, 9.676], [6.638, 0.043, 12.307], [1.655, 8.47, 8.137], [7.398, 9.168, 8.6], [3.697, 7.767, 11.64], [8.053, 0.75, 12.622], [2.748, 3.459, 12.048], [3.836, 0.393, 6.369], [2.869, 3.189, 7.599], [3.183, 6.996, 12.963], [0.127, 3.354, 7.903], [1.848, 6.162, 13.311], [7.943, 5.652, 6.32], [7.91, 9.407, 5.5], [0.036, 9.016, 10.257], [6.96, 10.434, 7.68], [2.455, 8.152, 10.685], [5.672, 6.67, 7.963], [6.789, 10.482, 6.059], [5.194, 10.15, 5.819], [2.163, 0.023, 9.741], [4.442, 9.098, 12.255], [5.534, 3.272, 6.725], [9.146, 8.966, 11.089], [0.074, 8.82, 6.023], [6.182, 8.06, 8.659], [6.534, 6.389, 6.632], [7.602, 4.289, 5.448], [2.514, 9.981, 6.117], [3.943, 3.288, 6.369], [4.878, 10.469, 10.21], [9.007, 8.393, 6.226], [5.116, 0.018, 11.814], [3.984, 0.674, 7.974], [2.973, 6.073, 6.538], [8.116, 2.613, 7.35], [3.692, 1.853, 5.615], [0.222, 3.098, 11.35], [1.771, 4.373, 9.664], [9.042, 3.619, 8.198], [3.614, 4.779, 5.715], [7.008, 1.477, 5.415], [4.509, 6.672, 10.761], [8.846, 6.849, 5.673], [1.21, 5.475, 12.002], [7.974, 1.268, 14.189], [8.65, 8.45, 7.824], [5.913, 5.393, 8.932], [3.612, 0.7, 9.492], [8.303, 2.122, 11.812], [9.137, 3.413, 11.308], [4.08, 2.811, 11.41], [5.607, 5.481, 10.574], [8.897, 7.488, 11.694], [5.14, 4.005, 11.1], [7.038, 2.917, 6.184], [7.943, 9.46, 10.087], [1.665, 5.462, 7.289], [4.532, 1.492, 12.286], [0.472, 6.006, 23.579], [9.244, 2.368, 19.962], [2.86, 4.418, 19.362], [8.112, 7.747, 21.57], [5.391, 0.751, 21.765], [9.353, 6.092, 19.918], [8.156, 2.495, 23.525], [0.875, 0.312, 18.884], [0.466, 2.506, 23.584], [7.911, 0.844, 19.469], [2.745, 7.597, 19.497], [0.136, 6.111, 18.259], [2.437, 4.001, 16.083], [0.464, 9.508, 23.586], [6.864, 4.246, 23.152], [7.758, 7.432, 19.465], [6.098, 0.417, 18.728], [6.193, 8.44, 18.769], [3.639, 9.514, 19.931], [3.91, 3.691, 17.488], [8.112, 4.244, 21.567], [8.156, 9.492, 23.531], [5.391, 4.251, 21.762], [1.614, 7.757, 23.156], [0.141, 0.754, 21.768], [2.667, 0.84, 19.505], [2.862, 7.762, 21.57], [4.1, 2.493, 19.874], [0.773, 0.073, 16.259], [8.112, 0.743, 21.572], [5.391, 7.754, 21.764], [7.608, 5.584, 17.658], [8.468, 6.222, 15.968], [0.139, 7.756, 21.769], [4.276, 2.502, 22.051], [6.862, 7.747, 23.155], [6.77, 5.868, 20.038], [8.204, 4.087, 15.467], [1.612, 0.756, 23.159], [8.161, 5.991, 23.525], [9.527, 2.501, 22.054], [4.023, 6.03, 19.858], [5.715, 2.5, 23.579], [2.907, 9.508, 23.53], [6.092, 3.496, 13.806], [1.638, 2.71, 19.348], [7.974, 4.443, 19.363], [10.122, 9.475, 17.84], [10.494, 2.301, 18.278], [6.136, 2.241, 16.274], [1.898, 5.133, 17.613], [5.2, 2.219, 18.102], [2.862, 4.254, 21.566], [2.912, 6.006, 23.52], [2.91, 2.509, 23.528], [9.529, 6.0, 22.053], [0.127, 2.087, 14.025], [5.619, 9.48, 16.275], [9.795, 4.167, 18.275], [9.525, 9.503, 22.057], [6.861, 0.746, 23.157], [1.489, 10.199, 13.874], [5.718, 6.0, 23.576], [4.279, 6.003, 22.048], [6.869, 2.782, 19.05], [0.141, 4.251, 21.768], [8.985, 7.691, 17.786], [8.932, 9.511, 19.716], [1.617, 4.254, 23.154], [4.275, 9.504, 22.055], [5.714, 9.499, 23.583], [2.862, 0.76, 21.573], [7.983, 6.469, 13.986], [0.707, 7.338, 13.642], [2.829, 2.207, 14.898], [9.038, 0.837, 17.785], [1.51, 5.932, 19.832], [10.303, 5.954, 16.229], [0.836, 8.722, 14.838], [3.744, 8.123, 17.772], [3.813, 0.636, 17.816], [2.058, 8.172, 15.831], [9.766, 8.726, 15.699], [7.145, 2.792, 14.91], [4.989, 9.418, 17.834], [0.96, 2.68, 16.48], [1.293, 1.299, 14.945], [2.178, 5.193, 14.544]]}, "structure_after_r2SCAN": {"cell_angstrom": [10.5, 10.5, 29.0], "elements": "O O Si O O Si O O O O Si Si O Si O O Si Si Si O Si O O O Si Si O O O O Si Si O O O O Si O O O O O Si O Si Si O Si O O O O Si O O O O O O O O Si O Si Si Si O O Si O O O O O Hf O O O O O O Hf Hf Hf Hf O Hf Hf O O O O O O O Hf O Hf O O O O O O Hf O Hf Hf O O Hf O Hf O O O O O Hf Hf Hf O O Hf O O O Hf O O O Hf Hf O O Hf O O O O Hf Hf O O O O O O O O Mo O O O O Mo Mo O Mo O", "tags": "1001110011011110011100101001010001101000000101000011000101100111111101012112212121111221111122222121122112221122212211111111222211122122121122221111111111111111", "positions_angstrom": [[8.928, 4.67, 12.17], [4.109, 6.675, 7.544], [1.584, 4.051, 8.067], [9.162, 9.988, 12.32], [6.854, 5.918, 11.439], [1.513, 4.05, 11.202], [2.352, 7.379, 5.79], [8.678, 5.124, 7.684], [3.607, 2.184, 9.986], [8.696, 3.551, 9.76], [1.629, 8.667, 6.511], [8.178, 6.123, 12.335], [0.816, 7.992, 18.374], [1.564, 8.99, 9.679], [6.644, -0.002, 12.279], [1.655, 8.47, 8.137], [7.398, 9.168, 8.6], [3.688, 7.726, 11.653], [8.071, 0.667, 12.613], [2.768, 3.436, 12.034], [3.836, 0.393, 6.369], [2.869, 3.189, 7.599], [3.12, 6.989, 12.974], [0.127, 3.354, 7.903], [1.772, 6.154, 13.271], [7.943, 5.652, 6.32], [7.91, 9.407, 5.5], [0.056, 8.993, 10.258], [6.96, 10.434, 7.68], [2.475, 8.099, 10.659], [5.672, 6.67, 7.963], [6.789, 10.482, 6.059], [5.194, 10.15, 5.819], [2.18, -0.007, 9.762], [4.445, 9.054, 12.256], [5.534, 3.272, 6.725], [9.162, 8.902, 11.069], [0.074, 8.82, 6.023], [6.182, 8.06, 8.659], [6.534, 6.389, 6.632], [7.602, 4.289, 5.448], [2.514, 9.981, 6.117], [3.943, 3.288, 6.369], [4.889, 10.425, 10.2], [9.007, 8.393, 6.226], [5.117, -0.03, 11.804], [3.984, 0.674, 7.974], [2.973, 6.073, 6.538], [8.116, 2.613, 7.35], [3.692, 1.853, 5.615], [0.259, 3.038, 11.295], [1.803, 4.366, 9.651], [9.042, 3.619, 8.198], [3.614, 4.779, 5.715], [7.008, 1.477, 5.415], [4.521, 6.616, 10.821], [8.846, 6.849, 5.673], [1.196, 5.442, 11.951], [7.98, 1.166, 14.183], [8.65, 8.45, 7.824], [5.913, 5.393, 8.932], [3.625, 0.666, 9.494], [8.369, 2.024, 11.793], [9.171, 3.337, 11.287], [4.096, 2.772, 11.402], [5.61, 5.435, 10.565], [8.93, 7.402, 11.616], [5.159, 3.955, 11.076], [7.038, 2.917, 6.184], [7.962, 9.438, 10.085], [1.665, 5.462, 7.289], [4.526, 1.442, 12.272], [0.244, 5.916, 23.464], [9.051, 2.265, 19.85], [2.685, 4.313, 19.258], [7.884, 7.657, 21.456], [5.164, 0.662, 21.651], [9.139, 6.001, 19.812], [7.928, 2.405, 23.41], [0.705, 0.224, 18.743], [0.238, 2.416, 23.469], [7.722, 0.756, 19.345], [2.557, 7.504, 19.385], [-0.036, 6.008, 18.188], [2.264, 3.924, 16.0], [0.237, 9.418, 23.471], [6.636, 4.156, 23.037], [7.554, 7.354, 19.354], [5.915, 0.324, 18.575], [6.046, 8.353, 18.53], [3.468, 9.424, 19.811], [3.734, 3.602, 17.392], [7.884, 4.154, 21.452], [7.928, 9.402, 23.416], [5.163, 4.162, 21.647], [1.386, 7.667, 23.042], [-0.086, 0.664, 21.653], [2.483, 0.756, 19.389], [2.634, 7.673, 21.455], [3.913, 2.395, 19.757], [0.6, -0.057, 16.109], [7.884, 0.653, 21.457], [5.163, 7.665, 21.649], [7.448, 5.451, 17.508], [8.367, 6.185, 15.887], [-0.089, 7.666, 21.655], [4.048, 2.412, 21.936], [6.634, 7.657, 23.04], [6.564, 5.785, 19.881], [8.178, 3.995, 15.376], [1.384, 0.666, 23.045], [7.933, 5.901, 23.41], [9.299, 2.411, 21.939], [3.827, 5.941, 19.748], [5.487, 2.41, 23.464], [2.68, 9.418, 23.415], [6.131, 3.389, 13.671], [1.449, 2.613, 19.261], [7.777, 4.353, 19.228], [9.941, 9.375, 17.718], [10.319, 2.21, 18.17], [6.042, 2.227, 16.192], [1.725, 5.03, 17.545], [5.028, 2.132, 17.973], [2.635, 4.164, 21.451], [2.685, 5.917, 23.406], [2.682, 2.42, 23.413], [9.301, 5.91, 21.938], [0.113, 1.989, 13.887], [5.323, 9.456, 16.105], [9.622, 4.069, 18.193], [9.297, 9.413, 21.942], [6.633, 0.657, 23.042], [1.514, 10.113, 13.819], [5.491, 5.91, 23.461], [4.052, 5.913, 21.933], [6.666, 2.679, 18.974], [-0.087, 4.161, 21.653], [8.809, 7.576, 17.685], [8.731, 9.42, 19.604], [1.389, 4.164, 23.04], [4.047, 9.414, 21.94], [5.486, 9.41, 23.468], [2.634, 0.671, 21.458], [7.952, 6.42, 13.902], [0.612, 7.315, 13.556], [2.758, 2.152, 14.867], [8.862, 0.745, 17.672], [1.323, 5.839, 19.745], [10.179, 5.84, 16.159], [0.72, 8.679, 14.786], [3.561, 8.023, 17.656], [3.62, 0.558, 17.692], [1.906, 8.041, 15.764], [9.622, 8.588, 15.626], [7.121, 2.706, 14.843], [4.779, 9.341, 17.691], [0.815, 2.562, 16.388], [1.245, 1.2, 14.844], [2.057, 5.165, 14.497]]}, "run_times": ["melt and quench of 2 cells with the learned potential PET-MAD, 64 runs (160 atoms): 2,015 to 5,347 s each on 4 vCPUs (AMD EPYC, Intel Xeon).", "r²SCAN relaxation, 128 runs (160 atoms): 120 to 696 s each on 16 vCPUs (AMD EPYC, Intel Xeon).", "HSE06 single point, 4 runs (160 atoms): 704 to 788 s each on 16 vCPUs (AMD EPYC, Intel Xeon)."]}